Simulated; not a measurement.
{"formula": "FeCo4Pt3", "space_group": "Immm", "property": "band gap", "method": {"name": "HSE06, without phonons or spin–orbit coupling", "program": "dft", "known_error": "In our tests HSE06 closed several narrow gaps, of up to 0.3 eV, and an optical one of 0.75 eV. A zero can also be false where the real crystal has a lower symmetry."}, "notes": ["The remaining notes are on the crystal's structure and ground state.", "r²SCAN puts the magnetic metals Cr, Fe and Co too low in energy beside many of their compounds, so one that has been made can seem unstable, most of all where that element is among its competing phases.", "r²SCAN can give a metal moments that are too large, or that the real one lacks, and can choose the wrong order."], "values": {"band_gap_eV": 0.0}, "structure": {"cell": {"a": 3.683, "b": 3.802, "c": 14.714}, "sites": [["Fe", "2a", 0, 0, 0], ["Co", "4i", 0, 0, 0.2513], ["Co", "4j", 0.5, 0, 0.3651], ["Pt", "2c", 0.5, 0.5, 0], ["Pt", "4j", 0.5, 0, 0.1301]], "relaxed_in": "r²SCAN", "starting_structure": "a calculated one from the Alexandria database"}, "ground_state": {"method": "r²SCAN", "program": "dft", "energy_above_hull_meV_per_atom": 42, "band_gap_eV": 0.0, "band_gap_with_spin_orbit_eV": 0.0, "magnetic_order": "ferromagnetic"}, "notes_on_the_results": {"notes": ["Neither spin has a gap at the Fermi level in HSE06."]}, "run_times": {"this_property": ["HSE06 single point with band energies (8 atoms, 144 k-points, bands at 12 k-points, spin-polarised): 4.4 h on 16 vCPUs (AMD EPYC).", "HSE06 single point (8 atoms, 144 k-points, spin-polarised): 3.7 h on 16 vCPUs (AMD EPYC).", "Together these used 129 vCPU-hours."]}}